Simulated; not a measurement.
{"formula": "(AsCl4)(AsF6)", "space_group": "P4/n", "property": "refractive index and optical absorption", "method": {"name": "r²SCAN+rVV10 by independent particles, moved to HSE06's gap, without excitons, local fields, phonons or spin–orbit coupling", "program": "dft", "known_error": "In our tests on three crystals of molecules or rare-gas atoms the refractive index was 6 to 9% too high, partly because their relaxed cells are denser than the measured ones."}, "notes": ["The onsets rest on HSE06's gap, which is too narrow in such crystals, and leave out excitons, which lower a real edge and so take back much of that error, or reverse it. In our two tests, that gap lay 0.3 and 0.4 eV above the measured edge of absorption.", "The remaining notes are on the crystal's structure and ground state.", "In a crystal of molecules, the gap in r²SCAN+rVV10 was typically 35 to 45% narrower than by G₀W₀ in our tests."], "values": {"refractive_index_at_long_wavelengths": 1.65, "electronic_permittivity": 2.71, "refractive_index_at_589_nm": 1.67, "refractive_index_at_589_nm_by_polarisation": {"across c": 1.66, "along c": 1.67}, "birefringence_at_long_wavelengths": 0.009, "birefringence_at_589_nm": 0.009, "abbe_number": 41, "onset_of_direct_absorption_at_1_per_μm_eV": 4.98, "onset_above_band_gap_eV": 0.11, "onset_of_direct_absorption_at_10_per_μm_eV": 5.43, "direct_absorption_at_589_nm_per_μm": 0, "efficiency_of_an_ideal_solar_cell_0.5_μm_thick_by_direct_absorption_percent": 0.0}, "structure": {"origin_choice": 2, "cell": {"a": 8.537, "c": 6.118}, "sites": [["As", "2a", 0.25, 0.75, 0], ["As", "2c", 0.25, 0.25, 0.3168], ["Cl", "8g", 0.059, 0.7063, 0.2001], ["F", "2c", 0.25, 0.25, 0.0354], ["F", "2c", 0.25, 0.25, 0.6024], ["F", "8g", 0.0593, 0.3233, 0.3193]], "relaxed_in": "r²SCAN+rVV10", "starting_structure": "a measured one from the Crystallography Open Database"}, "ground_state": {"method": "r²SCAN+rVV10", "program": "dft", "energy_above_hull_meV_per_atom": 0, "magnetic_order": "none"}, "notes_on_the_results": {"notes": ["Every transition is moved up by 1.22 eV, which makes the least direct gap 4.91 eV, as in HSE06. The band gap in HSE06 is 4.87 eV, and without phonons nothing is absorbed between the two.", "The transition across r²SCAN+rVV10's least direct gap, at Z, is forbidden or nearly so: its Kane energy 2|p|²/m is under 0.01 eV. The first transition at that point whose mean Kane energy is 1 eV or more lies 1.45 eV higher.", "Some polarisation reaches 1 per μm at 4.96 eV, and at 5.17 eV all of them do, a spread of 0.21 eV. By axis, it is first reached at 4.96 eV across c and 5.17 eV along c.", "Up to 12 eV, the mean ε₂, smoothed by 0.1 eV, has peaks of 1.5 at 5.7 eV, 0.75 at 6.4 eV, 3.5 at 8.5 eV and 7.3 at 9.2 eV.", "The remaining notes are on the crystal's structure and ground state.", "Its volume ends 7% smaller than in the measured structure from which it began. The calculation leaves out thermal and zero-point expansion."]}, "run_times": {"this_property": ["HSE06 single point with band energies (24 atoms, 3×3×3 k-mesh, bands at 5 k-points): 27 s on 16 vCPUs (AMD EPYC).", "r²SCAN+rVV10 single point with independent-particle optics (24 atoms, 54 k-points, 188 bands, k·p interpolation between the k-points): 31 s on 16 vCPUs (AMD EPYC).", "r²SCAN+rVV10 single point with independent-particle optics (24 atoms, 54 k-points, 1 k-point for the optics, 47 empty bands): 18 s on 16 vCPUs (AMD EPYC).", "Together these used 20 vCPU-minutes."]}}